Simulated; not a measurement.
{"formula": "NbPd4Al5", "space_group": "P4/mmm", "property": "plasma frequency and Fermi velocity", "method": {"name": "r²SCAN", "program": "The DFT code and BoltzTraP2 26.3.1", "known_error": "In our tests on 28 metals, its plasma frequencies missed the measured ones by 13% in the median and were mostly too high, most of all in the magnets Fe and FeSn, at 1.7 and 2.6 times the measured."}, "notes": ["BoltzTraP2 interpolated the bands from 366 irreducible k-points. The sums over the Fermi surface are at 300 K, without spin–orbit coupling. The plasma frequency is Drude's, unscreened. All electrons are taken to have one mean free path λ, which isn't calculated. Correlations that make electrons heavier are left out."], "values": {"plasma_frequency_eV": 5.18, "rms_fermi_velocity_1e5_m_per_s": 6.87, "resistivity_times_mean_free_path_1e-16_ohm_m2": 13.4, "lowest_plasma_frequency_eV": 4.63, "highest_plasma_frequency_eV": 5.44, "resistivity_times_mean_free_path_along_best_axis_1e-16_ohm_m2": 12.1, "resistivity_times_mean_free_path_along_worst_axis_1e-16_ohm_m2": 17.4}, "structure": {"cell": {"a": 2.998, "c": 16.336}, "sites": [["Nb", "1a", 0, 0, 0], ["Pd", "2g", 0, 0, 0.2119], ["Pd", "2g", 0, 0, 0.4043], ["Al", "1d", 0.5, 0.5, 0.5], ["Al", "2h", 0.5, 0.5, 0.1181], ["Al", "2h", 0.5, 0.5, 0.3081]], "relaxed_in": "r²SCAN", "starting_structure": "a calculated one from the Alexandria database"}, "ground_state": {"method": "r²SCAN", "program": "dft", "energy_above_hull_meV_per_atom": 55, "magnetic_order": "none"}, "notes_on_the_results": {"notes": ["The plasma frequency is 5.44 eV in the ab plane and 4.63 along c, with a root mean square of 5.18. On their own k-mesh, these sums have 0.32 states per eV and atom at the Fermi level.", "The resistivity times λ is 12.1 × 10⁻¹⁶ Ω m² in the ab plane and 17.4 along c, with a harmonic mean of 13.4."]}, "run_times": {"this_property": ["r²SCAN single point with band energies (10 atoms, 324 k-points, bands at 63 k-points): 13 s on 4 vCPUs (AMD EPYC).", "r²SCAN single point with band energies, 4 runs (10 atoms, 324 k-points): from 7 s (bands at 156 k-points) to 10 s (bands at 320 k-points) on 16 vCPUs (AMD EPYC), summing to 32 s.", "BoltzTraP2, band interpolation and Boltzmann transport, 3 runs (10 atoms): from 16 s (5 bands, 63 irreducible k-points) to 24 s (7 bands, 366 irreducible k-points) on 4 vCPUs (AMD EPYC), summing to 58 s.", "Together these used 13 vCPU-minutes."]}}